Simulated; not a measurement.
{"formula": "SrZn2InSn", "space_group": "I4mm", "property": "electric field gradients and quadrupole couplings", "method": {"name": "r²SCAN", "program": "dft", "known_error": "In our tests on 74 crystals, 83 quadrupole couplings of various elements lay typically 10% from the measured ones, and within 25% four times in five, though small ones can be far off."}, "notes": ["The gradients are for atoms at rest. Vzz is the tensor's principal value of largest size. A coupling is the size of eQVzz/h, for the isotope's tabulated quadrupole moment Q (Stone, IAEA, INDC(NDS)-0833, 2021).", "Spin–orbit coupling is left out, which can move the gradients at and beside In and Sn. In our tests it moved some heavy elements' by next to nothing, and Bi's in Bi₂Se₃ by over half."], "caution": "Some of these results are doubtful; see the notes after them.", "values": {"sites": {"Sr": {"Vzz_1e21_V_per_m2": 1.91, "asymmetry": 0.0, "isotope": "87Sr", "quadrupole_coupling_size_MHz": 14.1, "highest_NQR_line_MHz": 2.34}, "Zn": {"Vzz_1e21_V_per_m2": -3.21, "asymmetry": 0.03, "isotope": "67Zn", "quadrupole_coupling_size_MHz": 9.46, "highest_NQR_line_MHz": 2.84}, "In": {"Vzz_1e21_V_per_m2": 1.52, "asymmetry": 0.0, "Vzz_axis": "along c (towards a neighbouring Sn)", "isotope": "115In", "quadrupole_coupling_size_MHz": 28.3, "highest_NQR_line_MHz": 4.72}, "Sn": {"Vzz_1e21_V_per_m2": 3.77, "asymmetry": 0.0}}}, "structure": {"cell": {"a": 4.541, "c": 11.777}, "sites": [["Sr", "2a", 0, 0, 0], ["Zn", "4b", 0, 0.5, 0.2482], ["In", "2a", 0, 0, 0.6223], ["Sn", "2a", 0, 0, 0.3794]], "relaxed_in": "r²SCAN", "starting_structure": "a calculated one from the Open Quantum Materials Database"}, "ground_state": {"method": "r²SCAN", "program": "dft", "energy_above_hull_meV_per_atom": 41, "magnetic_order": "none"}, "notes_on_the_results": {"notes": ["At In, a coarser mesh of k-points changes the gradient by 8%.", "By Löwdin's projections, In's p orbital along the axis of Vzz holds 0.86 electrons, and the two across it 1.00 each on average. These counts move charge from anions to cations, so they compare only between sites with like neighbours, and to about 0.03 electron. In our tests an imbalance of under 0.2 electron followed the gradient poorly.", "At Sr, Zn and Sn, a coarser mesh of k-points may change the gradient by up to a quarter, or by 0.04 × 10²¹ V/m² where it is small."]}, "run_times": {"this_property": ["r²SCAN single point with electric field gradients (5 atoms, 3,888 k-points): 17 s on 16 vCPUs (AMD EPYC).", "r²SCAN single point with electric field gradients (5 atoms, 1,600 k-points): 31 s on 4 vCPUs (AMD EPYC).", "r²SCAN single point (5 atoms, 864 k-points): 23 s on 4 vCPUs (AMD EPYC).", "Together these used 8.1 vCPU-minutes."]}}